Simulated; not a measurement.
{"formula": "Sr2Cu3ZnGa4", "space_group": "P-4m2", "property": "relaxed structure and formation energy", "method": {"name": "r²SCAN", "program": "our DFT code", "known_error": "On alloys and other crystals with few anions or none in our tests, it missed measured formation enthalpies by 0.05 eV per atom and volumes by 1.5% on average. Its competing phases and elements may have used any of our builds. Put on one zero, their energies agreed within 0.13 meV per atom in nine of ten, but about one magnetic run in fifty ended in another state."}, "notes": ["A learned potential took the relaxation's first steps, and DFT finished it. No distortion of lower symmetry was looked for, except any that an order of spins or orbitals brings, so the crystal may be unstable against one.", "The hull is built from a list of measured and predicted phases of these elements, in the same method. Most of those were relaxed by a learned potential and then loosely by DFT, which in a few left the potential's cell as it was.", "In our tests the cohesive energies of 22 transition metals missed by 0.4 eV per atom on average, and a compound carries its elements' errors in proportion.", "The states at the Fermi level are averaged over about 0.1 eV.", "A label such as Cu1 counts that element's sites, in the structure's order.", "The formation energy is relative to fcc Sr (ferromagnetic in r²SCAN, unlike the real metal; the moments lower that metal by about 8 meV per Sr atom), fcc Cu, hcp Zn and α-Ga.", "Our list of phases has no other structure of this formula, so none was compared."], "structure": {"cell": {"a": 4.284, "c": 10.371}, "sites": [["Sr", "2g", 0, 0.5, 0.2502], ["Cu", "1a", 0, 0, 0], ["Cu", "2g", 0, 0.5, 0.6258], ["Zn", "1b", 0.5, 0.5, 0], ["Ga", "1c", 0.5, 0.5, 0.5], ["Ga", "1d", 0, 0, 0.5], ["Ga", "2g", 0, 0.5, 0.8703]], "relaxed_in": "r²SCAN", "before_relaxation": {"source": "a calculated one from the Alexandria database", "space_group": "P-4m2", "cell": {"a": 4.316, "c": 10.54}, "sites": [["Sr", "2g", 0, 0.5, 0.2507], ["Cu", "1a", 0, 0, 0], ["Cu", "2g", 0, 0.5, 0.6274], ["Zn", "1b", 0.5, 0.5, 0], ["Ga", "1c", 0.5, 0.5, 0.5], ["Ga", "1d", 0, 0, 0.5], ["Ga", "2g", 0, 0.5, 0.8682]]}}, "values": {"formation_energy_eV_per_atom": -0.333, "energy_above_hull_meV_per_atom": 58, "cohesive_energy_eV_per_atom": 3.14, "band_gap_eV": 0.0, "states_at_fermi_level_per_eV_per_atom": 0.44, "unenhanced_sommerfeld_coefficient_mJ_per_K2_per_mol_of_atoms": 1.04, "density_g_per_cm3": 6.2, "volume_Å3_per_atom": 19.03, "magnetic_order": "none", "dimensions_of_bonding": 3, "is_polar": false, "nearest_neighbours_Å": {"Cu–Ga": 2.51, "Zn–Ga": 2.53, "Sr–Ga": 3.28}, "neighbours": {"Sr": "8 Ga (4 at 3.28 and 4 at 3.36 Å), 6 Cu (4 at 3.29 and 2 at 3.36 Å) and 2 Zn at 3.36 Å", "Cu1": "4 Ga at 2.53 Å, 4 Zn at 3.03 Å and 4 Sr at 3.36 Å [distorted cuboctahedron]", "Cu2": "5 Ga (4 at 2.51 and 1 at 2.54 Å) and 4 Sr at 3.29 Å", "Zn": "4 Ga at 2.53 Å, 4 Cu at 3.03 Å and 4 Sr at 3.36 Å [distorted cuboctahedron]", "Ga1 and Ga2": "4 Cu at 2.51 Å, 4 Ga at 3.03 Å and 4 Sr at 3.36 Å [distorted cuboctahedron]", "Ga3": "3 Cu (2 at 2.53 and 1 at 2.54 Å), 2 Zn at 2.53 Å and 4 Sr at 3.28 Å"}, "shortest_distances_of_other_pairs_Å": {"Cu–Cu": 4.0}, "lowest_mixture_of_other_formulas": [{"formula": "SrGa2", "space_group": "P6/mmm", "share_of_atoms": 0.6, "formation_energy_eV_per_atom": -0.602, "structure_is_from": "the Materials Project"}, {"formula": "Cu3Zn", "space_group": "Pm-3m", "share_of_atoms": 0.4, "formation_energy_eV_per_atom": -0.076, "structure_is_by_analogy": true}], "energy_above_that_mixture_meV_per_atom": 58}, "repeats": [{"of": "relaxation and ground state", "report": ["VASP relaxed Sr₂Cu₃ZnGa₄ again in r²SCAN, from our DFT code's structure but with its own starting spins, with VASP's own PAW files and energies of the elements. Our DFT code's values are in brackets.", "It has space group P-4m2, with a = 4.315 Å (4.284 Å), c = 10.224 Å (10.371 Å), and no atom shifted by more than 0.015 Å within the cell.", "Formation energy: −0.333 eV per atom (−0.333).", "Volume: 19.04 Å³ per atom (19.03).", "Gap: 0.00 eV (0.00)."], "run_times": {"this_calculation": ["The learned potential PET-OMat, finite-difference Hessian to precondition DFT's relaxation (10 atoms): 9 s on 4 vCPUs (Intel Xeon)."]}}], "notes_on_the_results": {"notes": ["No lower state came from starting with parallel spins."]}, "run_times": {"relaxation_and_ground_state": ["The learned potential PET-MAD, first guess at the structure, which DFT may not use (10 atoms): 9 s on 4 vCPUs (Intel Xeon).", "Our DFT code, r²SCAN single point, 5 runs (10 atoms): from 12 s (192 k-points, light settings) to 26 s (486 k-points) on 4 vCPUs (AMD EPYC), summing to 87 s.", "Our DFT code, r²SCAN relaxation (10 atoms, 196 k-points, 6 steps): 30 s on 4 vCPUs (AMD EPYC).", "Our DFT code, r²SCAN relaxation (10 atoms, 486 k-points, 5 steps): 19 s on 16 vCPUs (AMD EPYC).", "Our DFT code, r²SCAN single point with band energies (10 atoms, 256 k-points, bands at 126 k-points): 16 s on 16 vCPUs (AMD EPYC).", "Together these used 18 vCPU-minutes."]}}